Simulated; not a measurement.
{"formula": "SrSnTeO6", "space_group": "P312", "property": "point defect", "of": {"defect": "N on O's site"}, "method": {"name": "DD-RSH-CAM supercell at one k-point, with the atoms held where r²SCAN left them after a search in PBEsol, and corrected for its size", "program": "VASP 6.6.1, with our DFT code for the band gap and the permittivities, and pydefect 0.10.1 for the correction", "known_error": "Four deep acceptors' levels were 0.4 to 1.2 eV deeper than measured."}, "notes": ["Charges from +1 to −1 were calculated, in a supercell of 72 atoms whose images lie 10.6 Å apart. There, at one mean-value k-point, away from Γ, VASP relaxed ten defect structures with PBEsol, and then, with r²SCAN, the best at each charge that the defect held. A relaxation stops, often at its first step in the second functional, once it is predicted to gain under 4 meV more in the first or 8 meV in the second, and that gain is counted. One that runs out of steps may have up to 50 meV left. The size correction (after Kumagai and Oba) uses a static permittivity of 7.1 to 9.5 by axis.", "VASP then ran DD-RSH-CAM on three of the defect's structures and on the perfect cell, with the atoms held. Those are the states that were stable in r²SCAN or might become so, and the hybrid hasn't tested any other charge. The valence-band top is the perfect cell's highest level, moved by r²SCAN's step from its k-point to the true top, and the gap of 6.6 eV is DD-RSH-CAM's by our DFT code. These values leave out spin–orbit coupling, which hardly changes the ground state's gap. DD-RSH-CAM's share of exact exchange falls from 100% at short range to 31% at long range, which is the inverse of the crystal's electronic permittivity, and is half way between at 0.3 Å.", "Each charge's spin was chosen at a k-point that splits degenerate levels, and in PBEsol unless another came close there, so a higher one may be the true one. Only the nearest neighbours are listed, so longer bonds may be left out.", "In our tests on nine oxides of Zn, Cd or main-group metals, DD-RSH-CAM's gap was always wider than the measured one, by 0.7 eV on average. So this gap may be too wide, and levels may lie nearer one edge or both than is given.", "The remaining notes are on the crystal's structure and ground state.", "The gap in r²SCAN is typically 20 to 30% too narrow, by our tests."], "caution": "Some of these results are doubtful; see the notes after them.", "values": {"host_band_gap_eV": 6.64, "stable_charges": [1, 0, -1], "transition_levels": [{"charges": "+1/0", "above_valence_band_eV": 2.71, "below_conduction_band_eV": 3.92}, {"charges": "0/-1", "above_valence_band_eV": 4.68, "below_conduction_band_eV": 1.96}]}, "structure": {"cell": {"a": 5.319, "c": 5.368}, "sites": [["Sr", "1a", 0, 0, 0], ["Sn", "1d", "1/3", "2/3", 0.5], ["Te", "1f", "2/3", "1/3", 0.5], ["O", "6l", 0.3847, 0.0186, 0.705]], "relaxed_in": "r²SCAN", "starting_structure": "a calculated one, made by putting other elements into a structure from the Materials Project or the Crystallography Open Database and relaxing it with the learned potential PET-OMat"}, "ground_state": {"method": "r²SCAN", "program": "our DFT code", "energy_above_hull_meV_per_atom": 0, "magnetic_order": "none"}, "notes_on_the_results": {"notes": ["As the Fermi level rises through the gap, the defect's charge goes from +1 to 0, then −1. (+1/0) lies 2.71 eV above the valence-band top and 3.92 eV below the conduction-band bottom. (0/−1) lies 4.68 eV above the valence-band top and 1.96 eV below the conduction-band bottom.", "Counting from the valence-band top, the study from r²SCAN's energies, in HSE06's gap of 4.6 eV, has (+1/0) at 1.21 eV; (0/−1) at 3.03 eV. That puts (+1/0) 3.38 eV and (0/−1) 1.56 eV below HSE06's conduction-band bottom.", "At a charge of −1, it has 1 Te at 1.92 Å, 1 Sn at 2.04 Å and 1 Sr at 2.49 Å, where O had 1 Te at 1.94 Å, 1 Sn at 2.07 Å and 1 Sr at 2.55 Å. At a charge of 0, with one unpaired electron and 83% of the atoms' spin on one N, it has 1 Te at 2.01 Å, 1 Sn at 2.12 Å and 1 Sr at 2.59 Å, where O had 1 Te at 1.94 Å, 1 Sn at 2.07 Å and 1 Sr at 2.55 Å. At a charge of +1, with two unpaired electrons and 77% of the atoms' spin on one N, it has 1 Te at 2.06 Å, 1 Sn at 2.23 Å, 1 O at 2.48 Å and 1 Sr at 2.76 Å, where O had 1 Te at 1.94 Å, 1 Sn at 2.07 Å, 1 Sr at 2.55 Å and 1 O at 2.57 Å.", "At a charge of −1, DD-RSH-CAM leaves a force of 0.7 eV/Å, net of any in the perfect cell, on an atom, so that state might gain up to some tenths of an eV by relaxing."]}, "run_times": {"this_property": ["Our DFT code, r²SCAN DFPT permittivity and Born charges with their ground state (9 atoms, 81 k-points, further k-points of its own for the field's response): 18 s on 4 vCPUs (AMD EPYC 9R45).", "Our DFT code, RPA@r²SCAN dielectric matrix at one q-point with its ground state (9 atoms, 3 k-points, 1,180 empty bands, 150 eV screening cutoff): 15 s on 16 vCPUs (Intel Xeon).", "Our DFT code, DD-RSH-CAM single point (9 atoms, 4×4×4 k-mesh): 12 s on 16 vCPUs (AMD EPYC).", "Our DFT code, DD-RSH-CAM's screened stand-in single point with band energies (9 atoms, 4×4×4 k-mesh, bands at 1 k-point): 23 s on 16 vCPUs (Intel Xeon).", "Our DFT code, r²SCAN single point (9 atoms, 81 k-points): 8 s on 4 vCPUs (AMD EPYC).", "Our DFT code, HSE06 single point with band energies (9 atoms, 4×4×4 k-mesh, bands at 1 k-point): 14 s on 16 vCPUs (Intel Xeon).", "Our DFT code, r²SCAN single point with band energies (9 atoms, 6×6×6 k-mesh, bands at 4 k-points): 16 s on 4 vCPUs (Intel Xeon Platinum 8259CL).", "Our DFT code, r²SCAN DFPT Γ-point phonons, permittivity and Born charges with their ground state (9 atoms, 81 k-points, further k-points of its own for the field's response): 53 s on 4 vCPUs (Intel Xeon 6975P-C).", "pydefect, finite-size charge corrections, 11 runs: 2 to 3 s each on 4 vCPUs (AMD EPYC), summing to 31 s.", "Its runs, timed or not, include those on the perfect crystal, and the semilocal search for the defect's structures."]}}